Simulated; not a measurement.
{"formula": "SnSb", "space_group": "Fm-3m", "property": "surface energy and work function", "of": {"face": "(1 0 0)", "termination": "SnSb, with SnSb at 3.05 Å beneath it as cut"}, "method": {"name": "r²SCAN+rVV10 on a slab", "program": "dft", "known_error": "In our r²SCAN tests, work functions were 0.2 eV too low on average and up to 0.7 (37 faces of 16 crystals), and five elements' mean surface energies within 21% of measurement; compounds' are untested."}, "notes": ["The surface stress is rough: in our test on one face of a metal, it went from 0.8 to 1.9 N/m with the mesh and the thickness.", "The cut breaks 10.7 Sn–Sb (3.05 Å) bonds per nm², for the two new faces together.", "The slab is bare and stoichiometric. A learned potential (PET-OMat) chose its cut and starting positions, from which r²SCAN+rVV10 relaxed it. A reconstruction may have been missed, and no other thickness was tried.", "The values leave out spin–orbit coupling.", "The remaining notes are on the crystal's structure and ground state.", "A real form can lie above another if it is made at high pressure or temperature. DFT can also misrank two forms, as r²SCAN puts rutile above anatase, and hcp Co above bcc."], "values": {"surface_energy_J_per_m2": 0.48, "work_function_eV": 4.36, "tensile_surface_stress_averaged_over_directions_N_per_m": 0.4, "outer_atoms_move_out_from_slab_middle_A": {"Sn": -0.13, "Sb": -0.01}}, "structure": {"cell": {"a": 6.104}, "sites": [["Sn", "4a", 0, 0, 0], ["Sb", "4b", 0.5, 0.5, 0.5]], "relaxed_in": "r²SCAN+rVV10", "starting_structure": "a calculated one from the Materials Project", "slab": {"atoms": 10, "thickness_A": 15.3, "surface_cell": {"a": 4.32, "b": 4.32, "gamma": 90.0}}}, "ground_state": {"method": "r²SCAN+rVV10", "program": "dft", "energy_above_hull_meV_per_atom": 6, "magnetic_order": "none"}, "notes_on_the_results": {"notes": ["The remaining notes are on the crystal's structure and ground state.", "The crystal lies 6 meV per atom above another structure of this formula, one built by analogy with a form of GeAs, in space group C2/m."]}, "run_times": {"this_property": ["The learned potential PET-OMat, first guess at the structure, which DFT may not use (2 atoms): 7 s on 4 vCPUs (AMD EPYC).", "The learned potential PET-OMat, screening and relaxations of candidate slabs, 3 runs (at most 112 atoms): from 21 s (1 face) to 52 s (8 faces) on 16 vCPUs, summing to 1.7 min.", "r²SCAN+rVV10 relaxation in a fixed cell, 5 runs (cell with vacuum): from 8 s (10 atoms, 81 k-points, 5 steps) to 57 s (28 atoms, 30 k-points, 7 steps) on 16 vCPUs (AMD EPYC), summing to 1.9 min.", "r²SCAN+rVV10 single point, 7 runs: from 17 s (2 atoms, 3,211 k-points) to 56 s (4 atoms, 1,976 k-points) on 4 vCPUs (AMD EPYC), summing to 3.6 min.", "r²SCAN+rVV10 single point, 3 runs (cell with vacuum): from 14 s (14 atoms, 117 k-points) to 36 s (28 atoms, 63 k-points) on 16 vCPUs (AMD EPYC), summing to 71 s.", "Together these used 92 vCPU-minutes.", "These runs were for 5 cuts of its faces together."]}}